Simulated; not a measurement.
{"formula": "Yb3Re2O10", "space_group": "C2/m", "property": "Bader charges", "method": {"name": "r²SCAN, with Bader's analysis of the density", "program": "our DFT code", "known_error": "In our tests on over 100 crystals, our DFT code's and VASP's mean charges of an element differed by 0.01 e in the median, and by about 0.3 e at most, in perchlorates, where our DFT code's match a calculation with all the electrons."}, "notes": ["Sites are numbered by element in the order of the structure's list, and are given only where an element's atoms differ by 0.05 e or more.", "A Bader charge is not an oxidation state: in a salt it's usually smaller, and in an alloy it also counts how the atoms share the space.", "Our own script averages the atoms' charges, and gives any maximum of the density on a bond between two like atoms of a non-metal or metalloid to those atoms.", "Electrons between the atoms, as in an electride, count as an atom's unless the density has a maximum there.", "The values leave out spin–orbit coupling.", "The remaining notes are on the crystal's structure and ground state.", "r²SCAN binds trivalent Yb too weakly, by about 0.6 eV for each Yb atom beyond its usual error, and divalent YbCl₂ by 0.4, in our tests against measurement. It also puts Yb's filled 4f levels too high, which narrows the gap of a compound of divalent Yb or closes it.", "r²SCAN can give a metal moments that are too large, or that the real one lacks, and can choose the wrong order."], "caution": "The crystal's structure or ground state is in some doubt; see the notes after the results.", "values": {"mean_charges_e": {"Yb": 2.08, "Re": 2.72, "O": -1.17}, "charges_of_unlike_sites_e": {"Yb1": 2.14, "Yb2": 2.06, "O1": -1.22, "O2": -1.25, "O3": -1.11, "O4": -1.14}, "mean_basin_volumes_Å3": {"Yb": 13.0, "Re": 9.1, "O": 12.3}}, "structure": {"cell": {"a": 7.604, "b": 7.39, "c": 6.957, "beta": 112.62}, "sites": [["Yb", "2a", 0, 0, 0], ["Yb", "4h", 0, 0.2543, 0.5], ["Re", "4i", 0.3636, 0, 0.8171], ["O", "4i", 0.0942, 0, 0.7155], ["O", "4i", 0.3332, 0, 0.5228], ["O", "4i", 0.3414, 0, 0.0856], ["O", "8j", 0.1202, 0.2553, 0.2105]], "relaxed_in": "r²SCAN", "starting_structure": "a guess, made by putting other elements into another crystal's structure, and relaxing or resizing it with learned potentials"}, "ground_state": {"method": "r²SCAN", "program": "our DFT code", "energy_above_hull_meV_per_atom": 61, "magnetic_order": "ferromagnetic", "kind_of_order_is_decided_in_this_method": false}, "notes_on_the_results": {"notes": ["The remaining notes are on the crystal's structure and ground state.", "The magnetic order is undecided, since the lowest states are too close to rank with confidence.", "With an open 4f shell on Yb, the crystal may really have a gap: in our tests r²SCAN left none in NaYbS₂, to which HSE06 gave 2.2 eV."]}, "run_times": {"this_property": ["Our DFT code, r²SCAN single point with Bader charges (15 atoms, 484 k-points, spin-polarised): 3.5 min on 16 vCPUs (Intel Xeon)."]}}